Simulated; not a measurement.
{"subject": "ZnO with Mn on 1.39% of the Zn sites (5.9×10²⁰ cm⁻³)", "series": ["Dopants on 1.39% of the Zn sites of ZnO (5.9×10²⁰ cm⁻³)", "Mn on Zn in ZnO"], "host": {"name": "ZnO", "space_group": "P6_3mc", "conventional_vectors_ang": {"a": [3.235, 0.0, 0.0], "b": [-1.618, 2.802, 0.0], "c": [0.0, 0.0, 5.212]}, "about": "Its lattice was relaxed beforehand in our DFT code, with r²SCAN.", "conduction_edge_at": "Γ", "valence_edge_at": "Γ"}, "cell": {"about": "One neutral dopant in a periodic cell with the undoped lattice, so the dopants form an ordered array, all of them substitutional, with no pairs, clusters or compensating defects. It doesn't show whether so much can be dissolved, or how much of it would be active in a real sample. In particular, one neutral dopant can't form a negative DX centre by taking another's electron.", "formula": "Zn71O72Mn", "nearest_dopants_apart_ang": 11.2, "vectors_ang": [[-9.706, -5.604, 0.0], [-9.706, 5.604, 0.0], [0.0, 0.0, -15.635]]}, "structure": {"method": "r²SCAN in VASP 6.6.1 (our patched build), on a k-mesh of 3×3×3, through Γ, with our own optimiser. PBEsol first relaxed 7 starts with no symmetry in a cell of 72 atoms: the dopant on its site, with its neighbours moved out or in, with a bond broken in either of two ways, and shaken. r²SCAN then relaxed the lowest few there, each with the symmetry that it nearly had, and the best once more with no symmetry and a bond stretched. That search was repeated in a cell of 32 atoms, where free electrons cost more, and its best form, if new, was tried too. The lowest, and up to five others that might be lower at this concentration, were then relaxed in this cell. A form with less symmetry is taken only if it's lower by about 0.03 eV. In r²SCAN, a dopant whose valence differs from the replaced atom's began with a moment, and unless one is given lost it, or was lower without it. A hybrid's own relaxation, which wasn't run, might trap a carrier that this leaves free.", "known_error": "The search can miss a lower form for a dopant with two or more spare electrons. ", "site": "Zn site, beside 4 O", "point_group": "3m", "keeps_the_site's_symmetry": true, "dopant's_move_ang": 0.01, "bonds_ang": ["O 2.033", "O 2.033", "O 2.033", "O 2.042"], "moment_bohr_magnetons": 5.0, "the_replaced_atom's_bonds_ang": ["O 1.971", "O 1.971", "O 1.971", "O 1.978"], "atoms_near_the_dopant_ang": ["Mn 0.000 0.000 0.000", "O -1.670 -0.964 -0.645", "O 0.000 1.928 -0.645", "O 1.670 -0.964 -0.645", "O 0.000 0.000 2.042", "O 0.000 0.000 -3.219", "Zn -1.630 -0.941 -2.618", "Zn 0.000 1.882 -2.618", "Zn 1.629 -0.941 -2.618", "Zn -1.627 -0.939 2.628", "Zn 0.000 1.879 2.628", "Zn 1.627 -0.939 2.628", "Zn -3.254 -0.003 0.004", "Zn 1.629 -2.817 0.004", "Zn -1.629 -2.817 0.004", "Zn 1.625 2.819 0.004", "Zn -1.625 2.819 0.004", "Zn 3.254 -0.003 0.004", "O 0.000 -3.732 -0.622", "O 3.232 1.866 -0.622", "O -3.232 1.866 -0.622", "O -3.236 -0.002 1.984", "O 1.620 -2.802 1.984", "O -1.620 -2.802 1.984", "O 1.617 2.804 1.984", "O -1.617 2.804 1.984", "O 3.236 -0.002 1.984"]}, "lattice_strain": {"method": "r²SCAN in VASP 6.6.1 (our patched build): the doped cell's stress, less the undoped cell's and corrected for the plane waves' cutoff and the forces left on its atoms, over the host's stiffness. This is the strain that would free the cell, to first order, averaged over the dopant's orientations. It includes the free carriers' own effect. The bands below are at the undoped lattice, and the gap's further change is the undoped host's under this strain, in r²SCAN.", "known_error": "Against measured lattices, for 17 dopants in Si, Ge, diamond, GaAs, GaSb and two oxides, the median error in the strain over the dopants' density was 0.25 Å³, or 9%, with every sign right, which passed our check. In those oxides, Nb's in SrTiO₃ was 1% too large, and Sn's in In₂O₃ 37% too small. It has no layered host.", "mean_linear_strain_percent": 0.051, "by_axis_percent": {"across c": 0.052, "along c": 0.05}, "linear_strain_over_the_dopants'_density_ang3": 0.87, "gap's_further_change_eV": -0.002}, "bands": {"method": "Each method is a self-consistent run in VASP 6.6.1 (our patched build) on the structure above, with a Gaussian smearing of 0.08 eV and no spin–orbit coupling. Our own script unfolds its orbitals by projecting them on the host's Bloch states. A doped cell's band edge is where most of the weight of the host's edge state has gone, so the dopant's own states may lie in the gap beyond it. Where the dopant splits degenerate states, an edge or valley is the mean of those that fold onto one k-point of the cell. Changes are from the same cell with no dopant, and an edge's own shift is against the mean potential at the cores of the host's atoms beyond the dopant's neighbours. A share on an atom is that of the weight within all the atoms' spheres. Carriers count as free where over half of their orbital (or 35%, if that gives a whole number of them) lies on the host's few states nearest the edge, or nearly all on its nearest dozen, and the edge itself holds some. Two filled orbitals that share one such state evenly count as one. The plane waves reach 430 eV, with the PAW files Mn_pv, O_GW and Zn_GW. The array folds host states near the conduction edge onto each other, and the dopant's self-consistent potential mixes them. The scattering potential is the root-mean-square matrix element between those that first become nearly level, about 0.54 eV from the edge and 0.40 Å⁻¹ apart, times the cell's volume. Where a second band is nearly level at the same wavevector, the mean includes the element with it too, which may be zero by symmetry. In the Born approximation the rate of scattering between them goes as its square. It isn't a mobility, and says nothing of scattering between other states. It's left out where the dopant mixes them strongly with further levels. Levels are from the doped cell's valence edge, and their ranges are over the k-points that were run. The dopant's own are the states with over a quarter of their weight on it, within the energies that were looked at.", "known_error": "Which of a dopant's carriers are bound, and its own levels, weren't checked against measurements, and one dopant in a cell can't be a mixture of charge states. Mo on 6.25% of In₂O₃'s In sites has no free electrons here in HSE06, though measured Mo-doped films have 2 to 5×10²⁰ cm⁻³. In our tests on F in ZnO and Al in Si, a cutoff of 620 eV with finer grids moved the meta-GGAs' change of gap, Fermi level and mass by at most 1%. For Al in 54 atoms of Si, a finer k-mesh moved HSE06's by 3%, 1% and under 1%. The array's shape matters. For 147 dopants in two shapes of cell, scaled to one concentration, r²SCAN's change of gap differed by a median of 0.012 eV (28% of it), and for one in ten by over 0.04 eV, or more than its own size. ", "r²SCAN, a meta-GGA": {"k_mesh": "3×3×3, through Γ", "spin": "It was started with a moment, and the array's moments are all parallel. An edge's level is the two spins' mean.", "outcome": "It gives no free carriers.", "moment_bohr_magnetons": {"cell": 5.0, "in_the_dopant's_sphere": 4.43, "in_its_neighbours'": 0.19}, "undoped_gap_eV": 1.232, "gap_change_eV": 0.047, "conduction_edge": {"shift_eV": 0.016, "weight_kept_percent": 100, "on_the_dopant_percent": 0.6, "minority_spin_over_majority_eV": 0.019}, "valence_edge": {"shift_eV": -0.031, "weight_kept_percent": 90, "on_the_dopant_percent": 0.9, "split_in_the_majority_spin_between": [{"shift_eV": -0.036, "weight_percent": 86}, {"shift_eV": 0.83, "weight_percent": 9}], "minority_spin_over_majority_eV": 0.029}, "gap_between_the_cell's_filled_and_empty_bands_at_the_k_points_run_eV": 0.409, "conduction_band_at_the_level_that_one_electron_for_each_dopant_would_reach": {"slope_over_the_undoped_band's": 1.0, "with_only_the_seven_nearest_put_down_to_the_array": 1.0, "with_the_array's_own_slowing": 0.99, "weight_kept_percent": 99, "on_the_dopant_percent": 0.7, "mostly_in_its_shell": "s", "on_the_replaced_atom_when_undoped_percent": 0.6}, "scattering_potential_for_electrons_eV_ang3": 25.0, "impurity_bands_in_the_gap": [{"spin": "majority", "mean_eV": 0.07, "range_eV": [0.07, 0.08], "filled_percent": 100, "on_the_dopant_percent": 63, "on_its_neighbours_percent": 16, "can_hold_electrons": 2}, {"spin": "majority", "mean_eV": 0.84, "range_eV": [0.81, 0.86], "filled_percent": 100, "on_the_dopant_percent": 66, "on_its_neighbours_percent": 22, "can_hold_electrons": 3}], "dopant's_own_levels": [{"shell": "d", "lies": "in the gap", "spin": "majority", "mean_eV": 0.07, "range_eV": [0.07, 0.08], "filled_percent": 100, "on_the_dopant_percent": 64}, {"shell": "d", "lies": "in the gap", "spin": "majority", "mean_eV": 0.84, "range_eV": [0.82, 0.86], "filled_percent": 100, "on_the_dopant_percent": 66}], "energies_looked_at_eV": [-1.2, 4.8], "notes": ["The cell's own gap is narrower than that between these edges, since other states lie between them."]}, "TASK, a meta-GGA made for band gaps": {"k_mesh": "3×3×3, through Γ", "spin": "It was started with a moment, and the array's moments are all parallel. An edge's level is the two spins' mean.", "outcome": "It gives no free carriers.", "moment_bohr_magnetons": {"cell": 5.0, "in_the_dopant's_sphere": 4.55, "in_its_neighbours'": 0.1}, "undoped_gap_eV": 2.066, "gap_change_eV": 0.053, "conduction_edge": {"shift_eV": 0.019, "weight_kept_percent": 99, "on_the_dopant_percent": 0.5, "minority_spin_over_majority_eV": 0.034}, "valence_edge": {"shift_eV": -0.034, "weight_kept_percent": 86, "on_the_dopant_percent": 1.2, "split_in_the_majority_spin_between": [{"shift_eV": -0.042, "weight_percent": 81}, {"shift_eV": 0.619, "weight_percent": 13}], "minority_spin_over_majority_eV": 0.039}, "gap_between_the_cell's_filled_and_empty_bands_at_the_k_points_run_eV": 1.449, "conduction_band_at_the_level_that_one_electron_for_each_dopant_would_reach": {"slope_over_the_undoped_band's": 1.0, "with_only_the_seven_nearest_put_down_to_the_array": 1.0, "with_the_array's_own_slowing": 1.0, "weight_kept_percent": 100, "on_the_dopant_percent": 0.5, "on_the_replaced_atom_when_undoped_percent": 0.7}, "scattering_potential_for_electrons_eV_ang3": 33.0, "impurity_bands_in_the_gap": [{"spin": "majority", "mean_eV": 0.62, "range_eV": [0.6, 0.65], "filled_percent": 100, "on_the_dopant_percent": 60, "on_its_neighbours_percent": 26, "can_hold_electrons": 3}], "dopant's_own_levels": [{"shell": "d", "lies": "in the valence band", "spin": "majority", "mean_eV": -0.14, "range_eV": [-0.22, -0.11], "filled_percent": 100, "on_the_dopant_percent": 36}, {"shell": "d", "lies": "in the gap", "spin": "majority", "mean_eV": 0.62, "range_eV": [0.6, 0.65], "filled_percent": 100, "on_the_dopant_percent": 60}], "energies_looked_at_eV": [-1.2, 5.6], "notes": ["The cell's own gap is narrower than that between these edges, since other states lie between them."]}, "LAK, a meta-GGA made for gaps and bonding": {"k_mesh": "3×3×3, through Γ", "spin": "It was started with a moment, and the array's moments are all parallel. An edge's level is the two spins' mean.", "outcome": "It gives no free carriers.", "moment_bohr_magnetons": {"cell": 5.0, "in_the_dopant's_sphere": 4.43, "in_its_neighbours'": 0.23}, "undoped_gap_eV": 1.463, "gap_change_eV": 0.048, "conduction_edge": {"shift_eV": 0.017, "weight_kept_percent": 100, "on_the_dopant_percent": 0.7, "minority_spin_over_majority_eV": 0.017}, "valence_edge": {"shift_eV": -0.031, "weight_kept_percent": 90, "on_the_dopant_percent": 0.9, "split_in_the_majority_spin_between": [{"shift_eV": -0.036, "weight_percent": 86}, {"shift_eV": 0.821, "weight_percent": 9}], "minority_spin_over_majority_eV": 0.029}, "gap_between_the_cell's_filled_and_empty_bands_at_the_k_points_run_eV": 0.65, "conduction_band_at_the_level_that_one_electron_for_each_dopant_would_reach": {"slope_over_the_undoped_band's": 1.0, "with_only_the_seven_nearest_put_down_to_the_array": 1.0, "with_the_array's_own_slowing": 1.0, "weight_kept_percent": 100, "on_the_dopant_percent": 0.7, "mostly_in_its_shell": "s", "on_the_replaced_atom_when_undoped_percent": 0.7}, "scattering_potential_for_electrons_eV_ang3": 25.0, "impurity_bands_in_the_gap": [{"spin": "majority", "mean_eV": 0.08, "range_eV": [0.07, 0.09], "filled_percent": 100, "on_the_dopant_percent": 64, "on_its_neighbours_percent": 16, "can_hold_electrons": 2}, {"spin": "majority", "mean_eV": 0.83, "range_eV": [0.81, 0.85], "filled_percent": 100, "on_the_dopant_percent": 67, "on_its_neighbours_percent": 22, "can_hold_electrons": 3}], "dopant's_own_levels": [{"shell": "d", "lies": "in the gap", "spin": "majority", "mean_eV": 0.08, "range_eV": [0.07, 0.09], "filled_percent": 100, "on_the_dopant_percent": 64}, {"shell": "d", "lies": "in the gap", "spin": "majority", "mean_eV": 0.83, "range_eV": [0.81, 0.85], "filled_percent": 100, "on_the_dopant_percent": 67}], "energies_looked_at_eV": [-1.2, 5.0], "notes": ["The cell's own gap is narrower than that between these edges, since other states lie between them."]}, "no_result": {"HSE06": "It wasn't run in this cell."}, "agreement": "The methods agree on the number of free carriers. At the undoped lattice the gap widens in r²SCAN, TASK and LAK."}, "run_times": ["PBEsol relaxation of a doped cell in VASP, 7 runs (72 atoms): 418 to 1,012 s each on 16 vCPUs (AMD EPYC, Intel Xeon).", "r²SCAN relaxation of a doped cell in VASP, 5 runs (32 to 144 atoms): 2,073 to 14,442 s each on 32 vCPUs (AMD EPYC, Intel Xeon).", "PBEsol relaxation of a doped cell in VASP, 7 runs (32 atoms): 150 to 437 s each on 8 vCPUs (AMD EPYC, Intel Xeon).", "r²SCAN relaxation of a doped cell in VASP, 2 runs (32 atoms): 488 to 1,278 s each on 16 vCPUs (AMD EPYC).", "r²SCAN bands of the doped cell in VASP (144 atoms): 5,180 s on 32 vCPUs (AMD EPYC).", "r²SCAN bands of the undoped cell in VASP (144 atoms): 1,694 s on 32 vCPUs (AMD EPYC).", "TASK bands of the doped cell in VASP (144 atoms): 9,909 s on 32 vCPUs (AMD EPYC).", "TASK bands of the undoped cell in VASP (144 atoms): 2,910 s on 32 vCPUs (Intel Xeon).", "LAK bands of the doped cell in VASP (144 atoms): 5,800 s on 32 vCPUs (Intel Xeon).", "LAK bands of the undoped cell in VASP (144 atoms): 3,335 s on 32 vCPUs (AMD EPYC).", "r²SCAN stress of the doped cell in VASP (144 atoms): 9,464 s on 32 vCPUs (AMD EPYC).", "r²SCAN stress of the undoped cell in VASP (144 atoms): 1,878 s on 32 vCPUs (Intel Xeon)."]}